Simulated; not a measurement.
{"step": "Si–H + HF → Si–F + H₂", "site": "a dangling bond on Si, backed by two Si and one O", "place": "0.7 Å into the Si₀.₇₅Ge₀.₂₅ from interface 2, strained Si₀.₇₅Ge₀.₂₅(001) under SiO₂", "stack": "SiO₂ on strained Si₀.₇₅Ge₀.₂₅(001)", "series": ["a molecule that takes the H off one passivated site (at H111, a dangling bond on Si, backed by two Si and one O) in a stack of SiO₂ on strained Si₀.₇₅Ge₀.₂₅(001), by the molecule", "the step X–H + HF → X–F + H₂ (X is the site's own atom), at the dangling bonds in a stack of SiO₂ on strained Si₀.₇₅Ge₀.₂₅(001)", "X–H + HF → X–F + H₂ (X is the site's own atom), at the dangling bond that H111 leaves in a stack of SiO₂ on Si(001) (model 3), and in stacks of the same bonding, by the channel's share of Ge"], "model": "The clean cell has 208 atoms and is 10.9 × 10.9 Å in the plane. It repeats 18 Å of Si₀.₇₅Ge₀.₂₅ and 12 Å of amorphous SiO₂, with no vacuum. In the plane the Si₀.₇₅Ge₀.₂₅ has r²SCAN's lattice constant of Si (a = 5.444 Å). The alloy is ordered, but its atoms that bond to the film's anions are all Si, and so are those that bear H. Its band edges are those of a 16-atom cell of another order, which in r²SCAN lay within 0.06 eV (about 10% of the gap) of the mean of six random 64-atom ones. The film is one small, fully bonded network of about 2.2 g/cm³, which stands in for the glass. The channel's atoms with one, two and three bonds to O number 2, 5 and 2 at interface 1, and 2, 5 and 0 at interface 2. The cell has the bonds of a model of SiO₂ on Si(001). That is one of 48 networks that were annealed by switching bonds under a model of springs, with six H atoms on chosen sorts of site. The learned potential PET-MAD relaxed the lowest, and r²SCAN chose among eight for a low energy, a clean gap, a small field in the channel and a usual density. The cell was aged until 47 anneals and pushes with PET-MAD proposed nothing that r²SCAN put 0.01 eV lower. r²SCAN then relaxed its atoms and its period. A real interface has many local structures, and this is only one. The disorder of so small a cell leaves a built-in field of about 0.5 V/nm in the film, in HSE06, which shifts its levels with depth. The alloy's order has two planes of pure Si and two of half Ge in turn, which a trend with depth will follow. The three planes beside interface 2 have no Ge.", "method": "Plane-wave PAW DFT in our DFT code, with waves that fade out about a cutoff of 510 eV and end at 561, the one k-point (¼, ¼, ¼) and 0.01 eV of Gaussian smearing. A model of springs sketched routes for this step, with its possible partners and the sides from which they meet. A learned potential followed those, and proposed 3 routes. The meta-GGA r²SCAN took a single point at each one's top, and relaxed the ends of each, with all atoms free in a fixed lattice. It ran a climbing-image nudged elastic band of five inner images on 1 of them. The screened hybrid HSE06 then relaxed that route's ends and band again. The values in the double range-separated hybrid HISS are single points on HSE06's structures. The values in r²SCAN+rVV10 and the GGA RPBE are single points on r²SCAN's structures. The periodic images of each stage's fitted dipole are removed by this study's own model of layered dielectrics. Every functional's start, top and end were solved with a search for lower electronic states. This is one step at one site of one model, and another mechanism can be lower. The energies have no vibrations, tunnelling or temperature.", "known_errors": "Against 10 measured activation energies of H₂'s reaction with dangling bonds and of the H's loss, with zero-point terms, HSE06 was 0.35 eV off on average (16% of their size). That missed our marks, but beat predicting no change between like cases. The others' mean misses were: HISS 0.36 eV (17%), r²SCAN 0.39 eV (18%). At the Si and Ge of a channel, its barriers counted from H₂ in the gas were on average 0.33 eV too low (21%), and its energies to free an H atom 0.48 eV too high (18%). Some of the measured barriers count from H₂ dissolved in the oxide, which could move that first error by 0.1 eV (6%) either way. Those are all in Si, SiGe, SiC or SiO₂, and no other material's, passivant's or step's energy was checked. In 162 cases drawn at random, a wider search from another seed found a top over 0.1 eV lower in r²SCAN for 11, by up to 1.05 eV (65% of its barrier). In 124 cases, VASP's r²SCAN barrier on the same structures differed by 0.01 eV on average (0.9%). A site alone was relaxed once from the clean stack's structure, with no search for lower forms. ", "notes": ["In HSE06 and r²SCAN the program warned that an end may lie above its minimum, which would make the barrier from it too low.", "In r²SCAN another route's end, with the products placed otherwise, lies 0.62 eV under this one's, so the barrier from there is that much higher."], "conventions": "The reaction energy is the end's less the start's. Each is this route's own local minimum, with the reactants or the products side by side, and their lowest form can lie well under it. Atoms keep their numbers in the clean stack, but for added ones and the site's own H, which follow those, and z runs across the layers. Each near atom is given in one periodic image, so a bond may cross the cell's edge. An IAO charge is an atom's charge in our DFT code's intrinsic atomic orbitals.", "bonds_in_HSE06": {"broken": ["Si1–H209", "F210–H211"], "formed": ["Si1–F210", "H209–H211"]}, "barrier_eV": {"HSE06": 1.34, "HISS": 1.45, "r²SCAN": 1.23, "r²SCAN+rVV10": 1.23, "RPBE": 1.2}, "reverse_barrier_eV": {"HSE06": 1.5, "HISS": 1.67, "r²SCAN": 1.48, "r²SCAN+rVV10": 1.47, "RPBE": 1.29}, "reaction_energy_eV": {"HSE06": -0.16, "HISS": -0.22, "r²SCAN": -0.25, "r²SCAN+rVV10": -0.24, "RPBE": -0.08}, "eV over the neutral passivated site alone and HF in the gas": {"start": {"HSE06": 0.23, "HISS": 0.21, "r²SCAN": 0.0, "r²SCAN+rVV10": -0.17, "RPBE": 0.57}, "top": {"HSE06": 1.58, "HISS": 1.66, "r²SCAN": 1.23, "r²SCAN+rVV10": 1.06, "RPBE": 1.77}, "end": {"HSE06": 0.07, "HISS": -0.02, "r²SCAN": -0.25, "r²SCAN+rVV10": -0.41, "RPBE": 0.48}}, "eV over the neutral passivated site alone and H₂ in the gas": {"start": {"HSE06": 1.11, "HISS": 1.12, "r²SCAN": 1.13, "r²SCAN+rVV10": 1.03, "RPBE": 1.36}, "top": {"HSE06": 2.46, "HISS": 2.57, "r²SCAN": 2.36, "r²SCAN+rVV10": 2.25, "RPBE": 2.57}, "end": {"HSE06": 0.96, "HISS": 0.89, "r²SCAN": 0.88, "r²SCAN+rVV10": 0.78, "RPBE": 1.28}}, "reaction_energy_between_the_separated_parts_eV": {"HSE06": -0.88, "HISS": -0.91, "r²SCAN": -1.13, "r²SCAN+rVV10": -1.2, "RPBE": -0.8}, "agreement_of_the_functionals": {"spread_of_the_barrier": "0.25 eV, or 19% of HSE06's barrier", "all_give_the_reaction_energy_one_sign": true}, "paths": {"HSE06": {"distance_along_it_angstrom": [0.0, 1.27, 2.61, 4.54, 5.56, 7.72, 8.76], "uncorrected_energy_eV": [0.0, 0.23, 1.34, -0.2, -0.19, -0.15, -0.16], "lengths_angstrom": {"Si1–H209": [1.47, 1.47, 1.65, 2.6, 2.49, 2.65, 2.83], "Si1–F210": [3.12, 2.73, 2.03, 1.61, 1.6, 1.6, 1.6], "H209–H211": [2.51, 1.91, 0.96, 0.74, 0.74, 0.73, 0.73], "F210–H211": [0.95, 0.94, 1.23, 2.05, 2.62, 2.69, 2.09]}}, "r²SCAN": {"distance_along_it_angstrom": [0.0, 1.22, 2.52, 3.87, 4.98, 6.31, 7.62], "uncorrected_energy_eV": [0.0, 0.23, 1.23, -0.18, -0.29, -0.21, -0.25], "lengths_angstrom": {"Si1–H209": [1.47, 1.48, 1.65, 2.34, 2.59, 2.71, 2.84], "Si1–F210": [3.07, 2.72, 2.06, 1.63, 1.61, 1.59, 1.6], "H209–H211": [2.47, 1.9, 0.95, 0.74, 0.74, 0.73, 0.73], "F210–H211": [0.95, 0.94, 1.24, 2.01, 2.18, 2.21, 2.08]}}}, "hydrogen's_vibrations_in_r²SCAN": {"moving_atoms_with_all_others_held": ["H209", "H211"], "harmonic_modes_per_cm": {"start": [666, 670, 801, 884, 2285, 3317], "top": ["824i", 535, 1132, 1258, 1728, 2080], "end": [386, 444, 581, 603, 819, 4534]}, "zero_point_energy_to_add_eV": {"barrier": {"H": -0.117, "D": -0.083}, "reverse_barrier": {"H": -0.039, "D": -0.028}, "reaction_energy": {"H": -0.078, "D": -0.055}}}, "rates": {"about": "Estimates as (kT/h) exp(−barrier/kT), with any zero-point term above, and with no entropy or tunnelling. They are for atoms that already lie as at that end, so the supply of a reactant isn't in them. A barrier under 0.15 eV has none, nor has a path with no top between its ends, or an end that is held or that lies over a dip. The isotope ratio is from the harmonic partition functions of the modes above. An error of 0.1 eV is a factor of 18 at 125 °C, and of 6 at 400 °C.", "forward at 125 °C": {"log10_per_second": {"HSE06": -2.6, "HISS": -4.0, "r²SCAN": -1.2, "r²SCAN+rVV10": -1.2, "RPBE": -0.8}, "spread_in_decades": 3.2, "rate_over_that_with_D_for_every_moving_H": 3.1}, "forward at 400 °C": {"log10_per_second": {"HSE06": 4.0, "HISS": 3.2, "r²SCAN": 4.8, "r²SCAN+rVV10": 4.8, "RPBE": 5.0}, "spread_in_decades": 1.8, "rate_over_that_with_D_for_every_moving_H": 2.2}, "reverse at 125 °C": {"log10_per_second": {"HSE06": -5.6, "HISS": -7.7, "r²SCAN": -5.3, "r²SCAN+rVV10": -5.2, "RPBE": -2.9}, "spread_in_decades": 4.8, "rate_over_that_with_D_for_every_moving_H": 2.2}, "reverse at 400 °C": {"log10_per_second": {"HSE06": 2.2, "HISS": 0.9, "r²SCAN": 2.4, "r²SCAN+rVV10": 2.4, "RPBE": 3.8}, "spread_in_decades": 2.9, "rate_over_that_with_D_for_every_moving_H": 2.0}}, "electrons_in_HSE06": {"gap of Si₀.₇₅Ge₀.₂₅, eV": 0.91, "start": {"iao_charges": {"H209": -0.12, "F210": -0.49, "H211": 0.45, "Si1": 0.7}}, "top": {"iao_charges": {"H209": -0.1, "F210": -0.55, "H211": 0.29, "Si1": 0.93}}, "end": {"iao_charges": {"H209": 0.01, "F210": -0.54, "H211": 0.0, "Si1": 1.11}}}, "ends_in_HSE06": {"start": [{"atom": "H209", "bonds_angstrom": {"Si1": 1.465}}, {"atom": "F210", "bonds_angstrom": {"H211": 0.945}}, {"atom": "H211", "bonds_angstrom": {"F210": 0.945}}, {"atom": "Si1", "bonds_angstrom": {"H209": 1.465, "O154": 1.639, "Si9": 2.346, "Si10": 2.35}, "bond_angles_degrees": [103.7, 106.3, 107.1, 107.8, 115.8, 116.5]}], "end": [{"atom": "H209", "bonds_angstrom": {"H211": 0.735}}, {"atom": "F210", "bonds_angstrom": {"Si1": 1.595}}, {"atom": "H211", "bonds_angstrom": {"H209": 0.735}}, {"atom": "Si1", "bonds_angstrom": {"F210": 1.595, "O154": 1.623, "Si9": 2.329, "Si10": 2.345}, "bond_angles_degrees": [97.2, 104.7, 108.8, 110.9, 113.5, 121.3]}]}, "near_atoms_in_HSE06_angstrom": {"start": {"H211": [0.58, -0.82, -1.53], "H209": [-0.09, 0.43, 0.54], "F210": [0.61, -1.66, -1.1], "Si1": [-0.64, -0.51, 1.52], "O178": [0.78, 0.73, -1.88], "O187": [1.94, 1.31, 0.42], "O154": [-1.54, -1.6, 0.69], "Si133": [2.22, 0.99, -1.13], "Si142": [-0.38, 1.68, -2.54], "Si129": [-2.37, -2.08, -0.61], "O202": [3.03, -0.39, -1.35], "O207": [-0.76, 2.84, -1.5], "O189": [-3.0, -0.75, -1.32], "Si10": [0.92, -1.7, 2.81], "O162": [-1.64, 0.77, -2.95], "O156": [-2.41, 2.6, 0.49], "O199": [-1.56, -2.99, -1.68], "Si9": [-1.82, 0.85, 3.01], "Si2": [2.52, 2.44, 1.49], "H113": [0.12, -2.27, -3.47], "O161": [2.81, -2.6, 0.22], "Si136": [-3.16, 0.33, -2.52], "Si139": [-1.82, 3.64, -0.58], "Si120": [3.79, -1.65, -0.64], "Si4": [2.08, -3.3, 1.5], "Si6": [-3.33, 2.06, 1.73], "Si112": [-0.43, -3.43, -2.76], "O184": [-4.44, 1.0, 1.14], "O165": [-3.95, 1.72, -2.18], "O151": [0.76, -4.38, -2.15], "Si5": [5.38, -0.15, 1.63]}, "top, those over 0.1 Å from the start": {"H211": [0.0, 0.0, 0.0], "H209": [-0.52, 0.64, 0.48], "F210": [0.53, -1.1, -0.07], "Si1": [-0.63, -0.62, 1.53], "O154": [-1.76, -1.54, 0.82], "Si133": [2.15, 0.92, -1.16], "O202": [2.95, -0.46, -1.38], "O199": [-1.38, -2.88, -1.54], "H113": [0.37, -2.14, -3.19], "Si112": [-0.31, -3.34, -2.68]}, "end, those over 0.1 Å from the start": {"H211": [-1.92, 0.98, -0.18], "H209": [-2.58, 0.66, -0.13], "F210": [-0.05, 0.65, 0.71], "Si1": [-0.68, -0.49, 1.63], "O187": [2.25, 1.17, 0.39], "O154": [-1.42, -1.49, 0.59], "Si133": [2.29, 0.92, -1.2], "Si129": [-2.28, -2.1, -0.65], "O202": [3.05, -0.47, -1.5], "O207": [-0.8, 2.74, -1.35], "O189": [-3.03, -0.92, -1.48], "O156": [-2.54, 2.99, 0.67], "O199": [-1.3, -2.95, -1.6], "Si2": [2.59, 2.39, 1.45], "H113": [0.42, -2.22, -3.29], "O161": [2.73, -2.54, 0.17], "Si6": [-3.4, 2.17, 1.78], "Si112": [-0.25, -3.41, -2.75], "O151": [0.87, -4.44, -2.15]}}, "run_times": ["r²SCAN relaxation in our DFT code (208 atoms): 37 s on 16 vCPUs (AMD EPYC).", "r²SCAN single point with a search for lower states in our DFT code, 5 runs (208 to 210 atoms): 84 to 186 s each on 16 vCPUs (AMD EPYC, Intel Xeon, Intel Xeon 6975P-C).", "sketches of the reaction's routes from a model of springs: 5 s on 2 vCPUs (AMD EPYC).", "searches for saddles and their ends with a learned potential, and not DFT (210 atoms): 57 s on one shared H100.", "r²SCAN single point in our DFT code, 3 runs (210 atoms): 51 to 53 s each on 16 vCPUs (Intel Xeon 6975P-C).", "r²SCAN relaxation of a reaction's end in our DFT code, 7 runs (208 to 210 atoms): 63 to 226 s each on 16 vCPUs (AMD EPYC, AMD EPYC 9755, Intel Xeon).", "r²SCAN elastic band in our DFT code (210 atoms): 1,893 s on 16 vCPUs (Intel Xeon).", "HSE06 relaxation in our DFT code (208 atoms): 221 s on 16 vCPUs (AMD EPYC).", "HSE06 single point with a search for lower states in our DFT code, 4 runs (208 to 210 atoms): 29 to 34 s each on one H100.", "HSE06 relaxation of a reaction's end in our DFT code, 2 runs (210 atoms): 185 to 292 s each on 16 vCPUs (AMD EPYC, Intel Xeon).", "HSE06 elastic band in our DFT code (210 atoms): 2,816 s on 32 vCPUs (AMD EPYC 9755).", "HSE06 relaxation of a reaction's end in our DFT code (208 atoms): 13 s on one H200.", "HSE06 single point with a search for lower states in our DFT code (208 atoms): 26 s on one H200.", "HISS single point with a search for lower states in our DFT code, 3 runs (210 atoms): 45 to 46 s each on one H100.", "HISS single point with a search for lower states in our DFT code, 2 runs (208 atoms): 42 to 58 s each on one H200.", "RPBE single point with a search for lower states in our DFT code, 5 runs (208 to 210 atoms): 51 to 223 s each on 16 vCPUs (AMD EPYC, AMD EPYC 9755, Intel Xeon).", "r²SCAN+rVV10 single point with a search for lower states in our DFT code, 5 runs (208 to 210 atoms): 75 to 356 s each on 16 vCPUs (AMD EPYC, AMD EPYC 9755, Intel Xeon).", "r²SCAN displacements of hydrogen in our DFT code, 3 runs (210 atoms): 447 to 511 s each on 16 vCPUs (AMD EPYC 9755, Intel Xeon)."]}